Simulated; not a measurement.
{"formula": "ScAu2", "space_group": "I4/mmm", "property": "cell", "units": {"volume": "Å³ per atom", "a": "Å", "c": "Å"}, "notes": ["A calculated cell leaves out zero-point and thermal expansion, unless its method names them.", "The starting structure is a calculated one from the Materials Project, with 3 atoms in the primitive cell.", "A method without structure_from relaxed the crystal itself. Its time sums all of its runs on this crystal, with any search of magnetic orders. A method with structure_from starts from that ground state, whose runs its time leaves out, and so does one with relaxed_again_from, which then relaxes the crystal by its own method. Runs on elements and free atoms, which many crystals share, are mostly left out too. Machines differ, so like runs' times can differ severalfold. K-points are counted before symmetry."], "calculated": {"learned potentials": [{"method": "MACE-MPA-0 (a learned potential that was trained on PBE), at its own relaxed structure and not DFT's", "program": "UPET 0.3.1; MACE 0.3.16; ASE 3.30", "calculation": "a look by learned potentials", "values": {"volume": 18.83}, "vCPU_hours": 0.22, "longest_run": "The learned potentials MACE-MPA-0, PET-MAD, PET-OMat and PET-OMATPES, relaxation in each (5 atoms): 30 s on 4 vCPUs (AMD EPYC)", "time_is_shared_with": ["PET-MAD", "PET-OMATPES", "PET-OMat"]}, {"method": "PET-MAD (a learned potential that was trained on r²SCAN), at its own relaxed structure and not DFT's", "program": "UPET 0.3.1; MACE 0.3.16; ASE 3.30", "calculation": "a look by learned potentials", "values": {"volume": 18.42}, "vCPU_hours": 0.22, "longest_run": "The learned potentials MACE-MPA-0, PET-MAD, PET-OMat and PET-OMATPES, relaxation in each (5 atoms): 30 s on 4 vCPUs (AMD EPYC)", "time_is_shared_with": ["PET-OMATPES", "PET-OMat", "MACE-MPA-0"]}, {"method": "PET-OMat (a learned potential that was trained on PBE), at its own relaxed structure and not DFT's", "program": "UPET 0.3.1; MACE 0.3.16; ASE 3.30", "calculation": "a look by learned potentials", "values": {"volume": 18.7}, "vCPU_hours": 0.22, "longest_run": "The learned potentials MACE-MPA-0, PET-MAD, PET-OMat and PET-OMATPES, relaxation in each (5 atoms): 30 s on 4 vCPUs (AMD EPYC)", "time_is_shared_with": ["PET-MAD", "PET-OMATPES", "MACE-MPA-0"]}, {"method": "PET-OMATPES (a learned potential that was trained on r²SCAN), at its own relaxed structure and not DFT's", "program": "UPET 0.3.1; MACE 0.3.16; ASE 3.30", "calculation": "a look by learned potentials", "values": {"volume": 18.37}, "vCPU_hours": 0.22, "longest_run": "The learned potentials MACE-MPA-0, PET-MAD, PET-OMat and PET-OMATPES, relaxation in each (5 atoms): 30 s on 4 vCPUs (AMD EPYC)", "time_is_shared_with": ["PET-MAD", "PET-OMat", "MACE-MPA-0"]}], "the local density approximation": [{"method": "LDA", "program": "our DFT code", "values": {"volume": 17.32, "a": 3.477, "c": 8.598}, "vCPU_hours": 0.034, "longest_run": "Our DFT code, LDA relaxation (3 atoms, 4,000 k-points, 4 steps): 9 s on 4 vCPUs (AMD EPYC)"}], "GGAs": [{"method": "AM05", "program": "VASP 6.6.1", "values": {"volume": 17.8, "a": 3.504, "c": 8.697}}, {"method": "BLYP", "program": "our DFT code", "values": {"volume": 19.84, "a": 3.651, "c": 8.93}, "vCPU_hours": 0.044, "longest_run": "Our DFT code, BLYP relaxation (3 atoms, 3,888 k-points, 6 steps): 13 s on 4 vCPUs (AMD EPYC)"}, {"method": "PBE", "program": "VASP 6.6.1", "values": {"volume": 18.71, "a": 3.568, "c": 8.819}}, {"method": "PBE", "program": "our DFT code", "values": {"volume": 18.72, "a": 3.568, "c": 8.819}, "vCPU_hours": 0.044, "longest_run": "Our DFT code, PBE relaxation (3 atoms, 4,000 k-points, 6 steps): 13 s on 4 vCPUs (AMD EPYC)"}, {"method": "PBEsol", "program": "our DFT code", "values": {"volume": 17.83, "a": 3.509, "c": 8.689}, "vCPU_hours": 0.039, "longest_run": "Our DFT code, PBEsol relaxation (3 atoms, 4,000 k-points, 6 steps): 12 s on 4 vCPUs (AMD EPYC)"}, {"method": "PBEsol", "program": "VASP 6.6.1", "values": {"volume": 17.83, "a": 3.509, "c": 8.689}}, {"method": "revPBE", "program": "our DFT code", "values": {"volume": 19.11, "a": 3.594, "c": 8.876}, "vCPU_hours": 0.044, "longest_run": "Our DFT code, revPBE relaxation (3 atoms, 4,000 k-points, 6 steps): 13 s on 4 vCPUs (AMD EPYC)"}, {"method": "RPBE", "program": "our DFT code", "values": {"volume": 19.26, "a": 3.603, "c": 8.904}, "vCPU_hours": 0.042, "longest_run": "Our DFT code, RPBE relaxation (3 atoms, 3,888 k-points, 5 steps): 12 s on 4 vCPUs (AMD EPYC)"}], "GGAs with dispersion forces": [{"method": "BEEF-vdW", "program": "VASP 6.6.1", "values": {"volume": 19.16, "a": 3.591, "c": 8.915}}, {"method": "optB86b-vdW", "program": "VASP 6.6.1", "values": {"volume": 18.2, "a": 3.533, "c": 8.749}}, {"method": "optB88-vdW", "program": "VASP 6.6.1", "values": {"volume": 18.6, "a": 3.562, "c": 8.793}}, {"method": "PBE+D3", "program": "our DFT code", "values": {"volume": 17.95, "a": 3.512, "c": 8.728}, "vCPU_hours": 0.046, "longest_run": "Our DFT code, PBE+D3 relaxation (3 atoms, 4,000 k-points, 6 steps): 13 s on 4 vCPUs (AMD EPYC)"}, {"method": "rev-vdW-DF2", "program": "VASP 6.6.1", "values": {"volume": 18.27, "a": 3.539, "c": 8.755}}, {"method": "revPBE+D3", "program": "our DFT code", "values": {"volume": 17.63, "a": 3.488, "c": 8.697}, "vCPU_hours": 0.038, "longest_run": "Our DFT code, revPBE+D3 relaxation (3 atoms, 4,000 k-points, 4 steps): 10 s on 4 vCPUs (AMD EPYC)"}, {"method": "rVV10", "program": "VASP 6.6.1", "values": {"volume": 19.11, "a": 3.59, "c": 8.901}}, {"method": "vdW-DF-cx", "program": "VASP 6.6.1", "values": {"volume": 17.92, "a": 3.512, "c": 8.717}}, {"method": "vdW-DF2", "program": "VASP 6.6.1", "values": {"volume": 20.54, "a": 3.686, "c": 9.074}}, {"method": "vdW-DF3-opt2", "program": "VASP 6.6.1", "values": {"volume": 18.2, "a": 3.534, "c": 8.744}}], "meta-GGAs": [{"method": "LAK", "program": "VASP 6.6.1", "values": {"volume": 19.34, "a": 3.599, "c": 8.961}}, {"method": "MS2", "program": "VASP 6.6.1", "values": {"volume": 17.93, "a": 3.513, "c": 8.718}}, {"method": "revTPSS", "program": "VASP 6.6.1", "values": {"volume": 17.91, "a": 3.507, "c": 8.74}}, {"method": "r²SCAN", "program": "our DFT code", "values": {"volume": 18.31, "a": 3.542, "c": 8.757}, "vCPU_hours": 0.1, "longest_run": "Our DFT code, r²SCAN single point with density of states (3 atoms, 3,087 k-points): 13 s on 4 vCPUs (AMD EPYC)"}, {"method": "r²SCAN", "program": "VASP 6.6.1", "values": {"volume": 18.3, "a": 3.541, "c": 8.755}}, {"method": "r²SCAN", "program": "ABINIT 10.8.3", "values": {"volume": 18.34, "a": 3.543, "c": 8.766}}, {"method": "r²SCAN+D3", "program": "our DFT code", "values": {"volume": 17.97, "a": 3.516, "c": 8.72}, "vCPU_hours": 0.098, "longest_run": "Our DFT code, r²SCAN+D3 relaxation (3 atoms, 4,000 k-points, 4 steps): 14 s on 16 vCPUs (AMD EPYC)"}, {"method": "r²SCAN+D4", "program": "our DFT code", "values": {"volume": 18.11, "a": 3.528, "c": 8.734}, "vCPU_hours": 0.071, "longest_run": "Our DFT code, r²SCAN+D4 single point with band energies (3 atoms, 864 k-points, bands at 348 k-points): 10 s on 4 vCPUs (AMD EPYC)"}, {"method": "r²SCAN+rVV10", "program": "our DFT code", "values": {"volume": 18.05, "a": 3.522, "c": 8.729}, "vCPU_hours": 0.082, "longest_run": "Our DFT code, r²SCAN+rVV10 single point with band energies (3 atoms, 864 k-points, bands at 348 k-points): 11 s on 4 vCPUs (AMD EPYC)"}, {"method": "SCAN", "program": "VASP 6.6.1", "values": {"volume": 17.89, "a": 3.516, "c": 8.68}}], "hybrid functionals": [{"method": "B3LYP", "program": "our DFT code", "values": {"volume": 19.24, "a": 3.602, "c": 8.896}, "vCPU_hours": 1.4, "longest_run": "Our DFT code, B3LYP relaxation (3 atoms, 432 k-points, 6 steps): 4.8 min on 16 vCPUs (AMD EPYC)"}, {"method": "HSE06", "program": "our DFT code", "values": {"volume": 18.32, "a": 3.529, "c": 8.829}, "vCPU_hours": 0.5, "longest_run": "Our DFT code, HSE06 relaxation (3 atoms, 432 k-points, 4 steps): 86 s on 16 vCPUs (Intel Xeon)"}, {"method": "HSE06", "program": "VASP 6.6.1", "values": {"volume": 18.38, "a": 3.553, "c": 8.733}}, {"method": "HSE06+D3", "program": "our DFT code", "values": {"volume": 17.37, "a": 3.468, "c": 8.669}, "vCPU_hours": 26, "longest_run": "Our DFT code, HSE06+D3 relaxation (3 atoms, 512 k-points, 5 steps): 96 min on 16 vCPUs (AMD EPYC)"}, {"method": "HSEsol", "program": "our DFT code", "values": {"volume": 17.77, "a": 3.493, "c": 8.738}, "vCPU_hours": 0.92, "longest_run": "Our DFT code, HSEsol relaxation (3 atoms, 432 k-points, 5 steps): 3.1 min on 16 vCPUs (AMD EPYC)"}, {"method": "PBE0", "program": "our DFT code", "values": {"volume": 18.32, "a": 3.525, "c": 8.847}, "vCPU_hours": 0.59, "longest_run": "Our DFT code, PBE0 relaxation (3 atoms, 432 k-points, 4 steps): 1.9 min on 16 vCPUs (AMD EPYC)"}, {"method": "r²SCAN0", "program": "our DFT code", "values": {"volume": 18.12, "a": 3.515, "c": 8.797}, "vCPU_hours": 0.53, "longest_run": "Our DFT code, r²SCAN0 relaxation (3 atoms, 432 k-points, 4 steps): 98 s on 16 vCPUs (Intel Xeon)"}, {"method": "r²SCANh", "program": "our DFT code", "values": {"volume": 18.22, "a": 3.526, "c": 8.79}, "vCPU_hours": 0.58, "longest_run": "Our DFT code, r²SCANh relaxation (3 atoms, 432 k-points, 4 steps): 1.8 min on 16 vCPUs (Intel Xeon)"}]}, "without_a_value": [{"methods": ["r²SCAN-L in VASP"], "why": "Our set-up doesn't run it."}, {"methods": ["OFR2 in VASP"], "why": "Our set-up doesn't run it."}]}